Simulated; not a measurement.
{"formula": "PaUTi2O8", "space_group": "P1", "property": "magnetic ground state among collinear orders", "method": {"name": "r²SCAN+U (U = 1 eV on uranium and 1.4 eV on Ti)", "program": "dft", "known_error": "On oxides and halides of Ce and uranium we have tested it on only two measured magnets, which are too few to give its error."}, "notes": ["The moments are spins alone, and a site's is that within a sphere whose radius is about 0.4 of its atom's shortest bond.", "A label such as Ti1 counts that element's sites, in the structure's order.", "The values with spin–orbit coupling rest on a further run, with no atom moved and the spins started along c. All the others leave it out. A small change in an actinide's spin doesn't show that the coupling matters little.", "Few compounds of Pa have been made, so a missing competing phase is likelier than usual.", "The moments on uranium are the spins alone, without the orbital moment, which opposes the spin and is usually as large or larger. The real moments on uranium, and their order, may be quite different, or they may vanish.", "In our tests on oxides, the gap in r²SCAN with a U missed measured ones by 0.5 eV on average, and was about as often too wide as too narrow.", "With a U, an order of the d orbitals can distort a crystal far more than it really does."], "caution": "Some of these results are doubtful; see the notes after them.", "structure": {"cell": {"a": 5.061, "b": 5.312, "c": 6.433, "alpha": 111.45, "beta": 109.24, "gamma": 97.85}, "sites": [["Pa", "1a", 0, 0, 0], ["U", "1a", 0.7623, 0.2653, 0.5382], ["Ti", "1a", 0.222, 0.7263, 0.4511], ["Ti", "1a", 0.5412, 0.5421, 0.0902], ["O", "1a", 0.0772, 0.6984, 0.6942], ["O", "1a", 0.1848, 0.2696, 0.8531], ["O", "1a", 0.364, 0.8419, 0.1969], ["O", "1a", 0.3898, 0.4134, 0.3165], ["O", "1a", 0.6176, 0.987, 0.6927], ["O", "1a", 0.6713, 0.5768, 0.853], ["O", "1a", 0.8273, 0.3539, 0.1985], ["O", "1a", 0.9203, 0.9058, 0.3197]], "relaxed_in": "r²SCAN+U (U = 1 eV on uranium and 1.4 eV on Ti)", "starting_structure": "a calculated one from the Alexandria database"}, "values": {"magnetic_order": "antiferromagnetic", "kind_of_order_is_decided_in_this_method": true, "net_moment_μB_per_formula_unit": 0.0, "site_moments_μB": {"Pa": [0.05, -0.05], "U": [1.65, -1.65], "Ti1": [0.63, -0.63]}, "with_spin_orbit": {"sizes_of_spin_moments_μB": {"U": 1.54, "Ti": {"from": 0.01, "to": 0.63}}}, "without_it_on_the_same_k_points": {"sizes_of_spin_moments_μB": {"U": 1.65, "Ti": {"from": 0.01, "to": 0.63}}}, "list_of_orders": [{"order": "the ground state's order (spins opposed in none of the Ti1–U pairs at 3.42 Å, all at 3.47 Å, none at 3.93 Å, all at 3.95 Å and all at 4.98 Å)", "energy_meV_per_magnetic_atom": -1.8}, {"order": "spins opposed in none of the Ti1–U pairs at 3.42 Å, all at 3.47 Å, all at 3.93 Å, none at 3.95 Å and all at 4.98 Å", "energy_meV_per_magnetic_atom": -1.7}, {"order": "spins opposed in none of the Ti1–U pairs at 3.42 Å, all at 3.47 Å, none at 3.93 Å, all at 3.95 Å and none at 4.98 Å", "energy_meV_per_magnetic_atom": -1.5}, {"order": "spins opposed in none of the Ti1–U pairs at 3.42 Å, all at 3.47 Å, all at 3.93 Å, none at 3.95 Å and none at 4.98 Å", "energy_meV_per_magnetic_atom": -1.0}, {"order": "parallel spins", "energy_meV_per_magnetic_atom": 0}, {"order": "spins opposed in all of the Ti1–U pairs at 3.42 Å, all at 3.47 Å, none at 3.93 Å, none at 3.95 Å and all at 4.98 Å", "energy_meV_per_magnetic_atom": 2.7}]}, "ground_state": {"method": "r²SCAN+U", "program": "dft", "energy_above_hull_meV_per_atom": 29}, "notes_on_the_results": {"notes": ["By their coarse meshes of k-points, the list's energies can be several meV off.", "The crystal's structure is within 0.1 Å of space group C2.", "The crystal's relaxation began in space group I-4 with 12 atoms in the primitive cell, and didn't keep that symmetry.", "Spins are parallel out to 3.42 Å, and opposed in all of the Ti1–U pairs at 3.47 Å and in none at 3.93 Å. The spins form (010) layers 2.2 to 2.5 Å apart, two up and two down.", "This is the lowest state found from 23 collinear starts. The list's distances and energies, per magnetic atom, are from rougher runs with fewer k-points, on the structure relaxed from parallel spins. With the full k-points, and relaxed only where that promised a gain, this state lies 1.3 meV per magnetic atom below parallel spins. Relaxing this order promised next to no gain, so its structure is the one to which the parallel start relaxed. The list leaves out further states, from +0.5 up. The atoms that count as magnetic here are all of the U and half of the Ti.", "The electrons with a U may settle in several states, and this is the lowest that a search found in this cell. The orbitals with a U have less symmetry than the starting structure, and the atoms were free to follow."]}}